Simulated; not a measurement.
{"formula": "Ba2LaB18", "space_group": "P4/mmm", "property": "surface energy and work function", "of": {"face": "(0 0 1)", "terminations": ["Ba, with B at 0.86 Å, 4 B at 2.12 Å, B at 3.37 Å and Ba at 4.23 Å beneath it as cut", "B, with 4 B at 1.27 Å, B at 2.50 Å and La at 3.34 Å beneath it as cut"]}, "method": {"name": "r²SCAN on a slab", "program": "dft", "known_error": "In our r²SCAN tests, work functions were 0.2 eV too low on average and up to 0.7 (37 faces of 16 crystals), and five elements' mean surface energies within 21% of measurement; compounds' are untested."}, "notes": ["The surface stress is rough: in our test on one face of a metal, it went from 0.8 to 1.9 N/m with the mesh and the thickness.", "The cut breaks 67.3 Ba–B (3.12 to 3.13 Å) and 5.6 B–B (1.75 Å) bonds per nm², for the two new faces together.", "The slab's two sides differ, so its energy and stress are their means, and any pair of numbers is in the order of the terminations.", "The slab is bare and stoichiometric. A learned potential (PET-OMat) chose its cut and starting positions, from which r²SCAN relaxed it, with its middle held. A reconstruction may have been missed, and no other thickness was tried."], "values": {"mean_surface_energy_J_per_m2": 2.31, "work_function_eV": [1.82, 3.26], "mean_tensile_surface_stress_averaged_over_directions_N_per_m": -0.7, "outer_atoms_move_out_from_slab_middle_A": [{"Ba": 0.0}, {"B": -0.33}]}, "structure": {"cell": {"a": 4.223, "c": 12.684}, "sites": [["Ba", "2g", 0, 0, 0.3332], ["La", "1a", 0, 0, 0], ["B", "2h", 0.5, 0.5, 0.0658], ["B", "2h", 0.5, 0.5, 0.2631], ["B", "2h", 0.5, 0.5, 0.4011], ["B", "4o", 0.2043, 0.5, 0.5], ["B", "8t", 0.2028, 0.5, 0.1634]], "relaxed_in": "r²SCAN", "starting_structure": "a guess, made by putting other elements into another crystal's structure, and relaxing or resizing it with learned potentials", "slab": {"atoms": 21, "thickness_A": 12.7, "surface_cell": {"a": 4.22, "b": 4.22, "gamma": 90.0}}}, "ground_state": {"method": "r²SCAN", "program": "dft", "energy_above_hull_meV_per_atom": 0, "magnetic_order": "none"}, "notes_on_the_results": {"notes": ["Another cut of this face gives 2.47 J/m², as the mean of its two sides."]}, "run_times": {"this_property": ["The learned potential PET-OMat, first guess at the structure, which DFT may not use (21 atoms): 9 s on 4 vCPUs (Intel Xeon).", "The learned potential PET-OMat, screening and relaxations of candidate slabs, 4 runs: from 49 s (at most 112 atoms, 1 face) to 3.2 min (at most 200 atoms, 3 faces) on 16 vCPUs (Intel Xeon), summing to 8.1 min.", "r²SCAN relaxation in a fixed cell, 4 runs (cell with vacuum): from 11 s (21 atoms, 81 k-points, 6 steps) to 3.4 min (105 atoms, 21 k-points, 9 steps) on 16 vCPUs, summing to 5.3 min.", "r²SCAN single point, 8 runs: from 10 s (21 atoms, 1,014 k-points) to 2.2 min (105 atoms, 40 k-points, cell with vacuum) on 16 vCPUs, summing to 5.3 min.", "Together these used 5.0 vCPU-hours.", "These runs were for 4 cuts of its faces together."]}}